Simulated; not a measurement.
{"formula": "HfZr3O8", "space_group": "P1", "property": "point defect", "of": {"defect": "O vacancy", "site": ["O", "1a", 0.3392, 0.361, 0.4006]}, "method": {"name": "DD-RSH-CAM supercell at one k-point, with the atoms relaxed from where r²SCAN left them after a search in PBEsol, and corrected for its size, with r²SCAN's changes of energy in a larger supercell of 192 atoms", "program": "VASP 6.6.1, with our DFT code for the band gap and the permittivities, and pydefect 0.10.1 for the correction", "known_error": "Seven anion vacancies' levels were 0.2 eV from measured ones on average; those tests had no larger supercell and no relaxation in the hybrid."}, "notes": ["VASP then relaxed the perfect cell and five of the defect's structures in DD-RSH-CAM, on the same lattice. The perfect cell's atoms moved by up to 0.05 Å, which gained 0.18 eV, and the defect's structures were given the same moves beforehand. The valence-band top is the perfect cell's highest level, moved by r²SCAN's step from its k-point to the true top. The gap of 6.55 eV is DD-RSH-CAM's by our DFT code on r²SCAN's structure, plus the 0.06 eV by which relaxing widened it at the cell's k-point. These values leave out spin–orbit coupling, which hardly changes the ground state's gap. DD-RSH-CAM's share of exact exchange falls from 100% at short range to 20% at long range, which is the inverse of the crystal's electronic permittivity, and is half way between at 0.3 Å. Where a band edge is made of d levels whose shell isn't full, DD-RSH-CAM's gap can be far too wide: by 1 to 3 eV in the monoxides from MnO to NiO (Liu et al., 2020, J. Phys.: Condens. Matter 32, 015502). In our tests it is 0.7 eV too wide in TiO₂, whose shell is empty, and in LiCoO₂, whose cobalt has no moment, it is 6.5 eV where HSE06 gives 4.2.", "An element's sites are numbered in the order in which the structure lists them.", "The remaining notes are on the crystal's structure and ground state.", "The gap in r²SCAN is typically 20 to 30% too narrow, by our tests."], "structure": {"cell": {"a": 5.062, "b": 5.088, "c": 5.276, "alpha": 89.92, "beta": 89.98, "gamma": 89.85}, "sites": [["Hf", "1a", 0, 0, 0], ["Zr", "1a", 0.0015, 0.4996, 0.5627], ["Zr", "1a", 0.534, 0.9992, 0.501], ["Zr", "1a", 0.5339, 0.4999, 0.0624], ["O", "1a", 0.1996, 0.8585, 0.6688], ["O", "1a", 0.2, 0.3551, 0.8999], ["O", "1a", 0.3337, 0.8597, 0.1672], ["O", "1a", 0.3392, 0.361, 0.4006], ["O", "1a", 0.732, 0.7508, 0.8025], ["O", "1a", 0.7329, 0.2495, 0.7626], ["O", "1a", 0.8059, 0.7519, 0.3005], ["O", "1a", 0.807, 0.2502, 0.261]], "relaxed_in": "r²SCAN", "starting_structure": "an ordered model of a disordered alloy, made by putting other elements into a structure from the Materials Project or the Crystallography Open Database and relaxing it with the learned potential PET-OMat"}, "values": {"host_band_gap_eV": 6.55, "stable_charges": [2, 1, 0, -2], "further_charges_may_be_stable": true, "transition_levels": [{"charges": "+2/+1", "above_valence_band_eV": 4.23, "below_conduction_band_eV": 2.32}, {"charges": "+1/0", "above_valence_band_eV": 4.73, "below_conduction_band_eV": 1.81}, {"charges": "0/-2", "above_valence_band_eV": 5.71, "below_conduction_band_eV": 0.84}], "capture_of_a_carrier": {"charge_before": 1, "captures": "hole", "zero_phonon_line_eV": 4.23, "relaxation_energy_eV": 1.05, "mean_phonon_energy_meV": 54, "huang_rhys_factor": 19.3, "classical_barrier_to_nonradiative_capture_eV": 2.4, "emission_peak_if_radiative_eV": 3.18, "emission_width_at_300_K_eV": 0.64}}, "ground_state": {"method": "r²SCAN", "program": "our DFT code", "energy_above_hull_meV_per_atom": 18, "magnetic_order": "none"}, "notes_on_the_results": {"notes": ["Charges from +2 to −2 were calculated, in a supercell of 96 atoms whose images lie 10.6 Å apart. There, at one mean-value k-point, away from Γ, VASP relaxed 32 defect structures with PBEsol, and then, with r²SCAN, the best at each charge that the defect held. A relaxation stops, often at its first step in the second functional, once it is predicted to gain under 4 meV more in the first or 8 meV in the second, and that gain is counted. One that runs out of steps may have up to 50 meV left. The size correction (after Kumagai and Oba) uses a static permittivity of 21 to 27 by axis. Each of three sites of O had its own search through the charges. The numbers here are for the site O4, on which the defect costs least in r²SCAN, to within 0.1 eV, in mid-gap. Of the eight sites that O has, only three were calculated.", "With r²SCAN, VASP also relaxed the states that are stable or nearly so in a larger supercell, of 192 atoms whose images lie 14.3 Å apart, and corrected them likewise. That changed their energies by −0.02 eV at +2, 0.00 eV at +1, 0.00 eV at 0, +0.01 eV at −1 and +0.05 eV at −2. DD-RSH-CAM wasn't run in that cell, and its energies at those charges are given the same changes.", "As the Fermi level rises through the gap, the defect's charge goes from +2 to +1, then 0, then −2. (+2/+1) lies 4.23 eV above the valence-band top and 2.32 eV below the conduction-band bottom. (+1/0) lies 4.73 eV above the valence-band top and 1.81 eV below the conduction-band bottom. (0/−2) lies 5.71 eV above the valence-band top and 0.84 eV below the conduction-band bottom. It takes more than one electron at once, but there the charge −1 lies 0.01 eV higher, so near that a negative U isn't shown.", "Counting from the valence-band top, the study from r²SCAN's energies, in HSE06's gap of 5.5 eV, has (+2/+1) at 3.49 eV; (+1/0) at 4.01 eV; (0/−1) at 4.88 eV; (−1/−2) at 4.95 eV. That puts (+2/+1) 2.05 eV, (+1/0) 1.52 eV, (0/−1) 0.66 eV and (−1/−2) 0.59 eV below HSE06's conduction-band bottom.", "At a charge of +2, its 3 nearest Zr (at first 2.04 to 2.16 Å away) move about 0.25 Å outwards. At a charge of +1, with one unpaired electron and 67% of the atoms' spin on three Zr, its 3 nearest Zr (at first 2.04 to 2.16 Å away) move about 0.1 Å outwards. At a charge of 0, its 3 nearest Zr (at first 2.04 to 2.16 Å away) move by under 0.05 Å on average. At a charge of −2, its 3 nearest Zr (at first 2.04 to 2.16 Å away) move about 0.15 Å inwards.", "The defect's own relaxation in DD-RSH-CAM gained 0.03 eV at +2, 0.01 eV at +1, 0.02 eV at 0, 0.03 eV at −1 and 0.04 eV at −2.", "At a charge of +1 the defect can capture a hole from the valence-band top, which frees 4.23 eV. The atoms then move, by 2.6 amu^½ Å in mass-weighted distance, and give 1.05 eV to phonons, so the emission peaks at 3.18 eV. Of that relaxation, 0.29 eV is the correction for the cell's size, mostly for the ions' polarisation beyond it. The motion and its forces are only those within the cell. By the forces that set off that motion, the phonons' mean energy is 54 meV, and so the Huang–Rhys factor is 19. That makes the band 0.56 eV wide at half its height in the cold, and 0.64 eV at 300 K. The two states' parabolas cross 2.4 eV up, which is the classical barrier to capture without light. Any error in DD-RSH-CAM's gap passes into these energies. Stiff modes rule the phonons' mean energy, so the Huang–Rhys factor is a lower bound. This hybrid's light wasn't checked against measurement.", "The levels on the other sites are only for information, and are from r²SCAN's energies in the first supercell, counted from HSE06's valence-band top. On O7 it costs 0.03 eV less in mid-gap, and has (+2/+1) at 3.49 eV; (+1/0) at 3.78 eV; (0/−1) at 4.90 eV; (−1/−2) at 5.13 eV. On O6 it costs 0.01 eV less in mid-gap, and has (+2/+1) at 3.52 eV; (+1/0) at 3.76 eV; (0/−1) at 4.93 eV; (−1/−2) at 5.19 eV. Another site is within 0.1 eV of the cheapest somewhere in the gap, and its donor level may differ from the reported site's by over 0.25 eV, so the real crystal may have both sites' levels."]}, "run_times": {"this_property": ["Our DFT code, r²SCAN DFPT permittivity and Born charges with their ground state (12 atoms, 72 k-points, further k-points of its own for the field's response): 3 s on one H100 GPU.", "Our DFT code, RPA@r²SCAN dielectric matrix at one q-point with its ground state (12 atoms, 4 k-points, 1,220 empty bands, 150 eV screening cutoff): 15 s on 16 vCPUs (AMD EPYC).", "Our DFT code, DD-RSH-CAM single point (12 atoms, 36 k-points): 28 s on 16 vCPUs (AMD EPYC 9R45).", "Our DFT code, DD-RSH-CAM's screened stand-in single point with band energies (12 atoms, 36 k-points, bands at 8 k-points): 79 s on 16 vCPUs (AMD EPYC).", "Our DFT code, r²SCAN single point (12 atoms, 72 k-points): 7 s on 4 vCPUs (AMD EPYC 9R45).", "Our DFT code, HSE06 single point with band energies (12 atoms, 36 k-points, bands at 8 k-points): 76 s on 16 vCPUs (AMD EPYC).", "Our DFT code, r²SCAN single point with band energies (12 atoms, 128 k-points, bands at 4 k-points): 14 s on 4 vCPUs (Intel Xeon 6975P-C).", "Our DFT code, r²SCAN DFPT Γ-point phonons, permittivity and Born charges with their ground state (12 atoms, 72 k-points, further k-points of its own for the field's response): 3.4 min on 4 vCPUs (Intel Xeon Platinum 8259CL).", "pydefect, finite-size charge corrections, 48 runs: 2 to 3 s each on 4 vCPUs, summing to 2.0 min.", "Its runs, timed or not, include those on the perfect crystal, and the semilocal search for the defect's structures."]}}